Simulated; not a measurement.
{"formula": "Mn4Co8Al3Ge", "space_group": "R-3m", "property": "orbital make-up of the electronic states", "method": {"name": "r²SCAN, with Löwdin's projections of the states", "program": "our DFT code", "known_error": "In our tests on 61 crystals, our DFT code and VASP agreed within 0.05 eV on a centre and 1 point on a share nine times in ten, but another choice of orbitals often changes a share by 10 to 60% of itself, and typically moves a centre by 0.1 eV, or by 0.3 for an early metal's d and 0.7 for a metal's p."}, "notes": ["Our DFT code projects the states on free atoms' orbitals, made orthogonal by Löwdin's method, and our own script averages over energy, so counts and shares are approximate.", "A shell's centre is the mean energy of the middle 80% of its filled states, over all its element's atoms, and its marks are the means around their 10% and 90% points. Its count includes its share of the bonds, so a formally empty shell has one too.", "Energies are from the Fermi level, and states are counted down to −12 eV, or −17 for Al 3p, Ge 4s and Ge 4p. A shell may have gaps between its marks, so its centre is a mean and needn't be a level. Weight in a distant band can pull a mark far out, and the centre too.", "Densities of states are of both spins, and are converged to about 5%, except beside narrow peaks and in dips. Those at the Fermi level are averaged over about 0.1 eV, so beside a steep edge they take in its tail.", "The rest of the states lies in shells that aren't named, such as most elements' outer s, or in no orbital, as between the atoms. Most metals' empty p shells aren't projected on, so their neighbours' counts and shares take in part of that weight.", "The remaining notes are on the crystal's structure and ground state.", "r²SCAN puts the magnetic metals Cr, Fe and Co too low in energy beside many of their compounds, so one that has been made can seem unstable, most of all where that element is among its competing phases.", "r²SCAN can give a metal moments that are too large, or that the real one lacks, and can choose the wrong order."], "caution": "The crystal's structure or ground state is in some doubt; see the notes after the results.", "values": {"filled_shells": {"Mn 3d": {"electrons_per_atom": 5.8, "centre_eV": -2.2, "lower_mark_eV": -4.3, "upper_mark_eV": -0.7}, "Co 3d": {"electrons_per_atom": 8.0, "centre_eV": -1.72, "lower_mark_eV": -3.7, "upper_mark_eV": -0.5}, "Al 3p": {"electrons_per_atom": 2.6, "centre_eV": -3.52, "lower_mark_eV": -6.3, "upper_mark_eV": -1.0}, "Ge 4s": {"electrons_per_atom": 1.4, "centre_eV": -9.89, "lower_mark_eV": -11.3, "upper_mark_eV": -4.9}, "Ge 4p": {"electrons_per_atom": 3.2, "centre_eV": -4.46, "lower_mark_eV": -6.5, "upper_mark_eV": -1.6}}, "states_at_the_fermi_level_per_eV_per_atom": 0.42, "mean_states_per_eV_per_atom_in_ranges_from_the_fermi_level": {"−1.5 to 0 eV": 1.85, "−0.3 to 0 eV": 0.63, "0 to 0.3 eV": 0.37, "0 to 1.5 eV": 0.23}, "shares_at_the_fermi_level_percent": {"Co 3d": 56, "Mn 3d": 29, "Al 3p": 6, "Ge 4p": 2, "the rest": 7}, "states_at_the_fermi_level_per_eV_per_atom_of_its_element": {"Mn 3d": 0.49, "Co 3d": 0.47, "Al 3p": 0.12, "Ge 4s": 0.012, "Ge 4p": 0.14}}, "structure": {"cell": {"a": 4.007, "c": 39.257}, "sites": [["Mn", "6c", 0, 0, 0.1242], ["Mn", "6c", 0, 0, 0.375], ["Co", "6c", 0, 0, 0.0625], ["Co", "6c", 0, 0, 0.1871], ["Co", "6c", 0, 0, 0.3125], ["Co", "6c", 0, 0, 0.438], ["Al", "3a", 0, 0, 0], ["Al", "6c", 0, 0, 0.2502], ["Ge", "3b", 0, 0, 0.5]], "relaxed_in": "r²SCAN", "starting_structure": "a guess, made by putting other elements into another crystal's structure, and relaxing or resizing it with learned potentials"}, "ground_state": {"method": "r²SCAN", "program": "our DFT code", "energy_above_hull_meV_per_atom": 3, "magnetic_order": "ferromagnetic", "kind_of_order_is_decided_in_this_method": false}, "notes_on_the_results": {"notes": ["Within 1.5 eV of the Fermi level the density of states, per eV and atom and averaged over about 0.1 eV, is highest (2.96) at −1.05 eV. It stays above half of that from −1.83 to −0.43 eV, which reaches beyond those 1.5 eV. Within 1.5 eV of the Fermi level it is lowest (0.16) at +1.35 eV.", "The remaining notes are on the crystal's structure and ground state.", "The magnetic order is undecided, since the lowest states are too close to rank with confidence."]}, "run_times": {"this_property": ["Our DFT code, r²SCAN single point with density of states (16 atoms, 10×10×10 k-mesh, 19×19×19 k-mesh for the density of states, spin-polarised): 3.3 min on 16 vCPUs (AMD EPYC)."]}}